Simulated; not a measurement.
{"material": "amorphous SiO₂/largely crystalline HfO₂ with an oxide layer of 75% La and 25% Ac", "family": "dipole layers between amorphous silica and largely crystalline hafnia", "design": {"dopant": "Ac", "codopant": "La", "share": 75}, "added_cations_1e14_per_cm2": {"Ac": 1.81, "La": 5.44}, "method": "Learned potentials made this structure. NEP89 quenched the two films, and PET-MAD relaxed them, and then, with every mass set to 25 u, melted the middle of the stack at 5000 K, held it at 3200 K for 4.5 ps, cooled it to 1400 K in 9 ps and then to 100 K, and relaxed it. r²SCAN at 500 eV (PAW, Γ point, dipole correction) then relaxed it for up to 12 steps, towards 0.12 eV/Å. Atoms tagged 0 stayed where the potentials put them, and those tagged 2 moved as one body. The undoped stacks' and crystalline oxides' values were calculated beforehand in the DFT code, with the same PAW files. A threshold shift is the vacuum step of a blank, which is the same stack with a layer of HfO₂, less this stack's.", "check_against_measurements": "This method missed its check: for six elements, differences between mean shifts were 0.32 V off, where 0.25 was allowed and predicting no change gives 0.44. That supports a large change's direction, and not its size. The other quantities are unchecked. No measured shift was compared for Ac.", "limits": "There is no silicon channel, gate metal or fixed charge, and the layer was put at the interface by hand. The potentials have no explicit long-range electrostatics. PET-MAD's energies favour large dipoles more than r²SCAN's do, so it probably exaggerates differences between layers. The slab's free faces can set its gap. The melt's height is fixed by an assumed volume for each oxide, which the added thickness mostly repeats.", "note": "This is one small glass. Its step scatters from glass to glass by 0.6 to 1.2 V, depending on the layer, so only the mean of many is a prediction. A state's shares are as the DFT code divides it among the atoms, and another division would give other shares.", "zero_of_the_shifts": "The blank only adds HfO₂ to HfO₂, which should shift nothing, yet its vacuum step lies 0.26 ± 0.05 V from that of the stack with no layer, for an unknown cause. So the zero of these shifts is unsure by about that much, and those from the blank were mostly more negative than the measured ones.", "threshold_shift_of_all_cells_V": {"mean": -0.598, "standard_error": 0.068, "cells": 128, "mean_from_the_stack_with_no_layer": -0.333}, "r2SCAN": {"vacuum_step_hafnia_less_silica_eV": 0.387, "slab_gap_eV": 3.502, "highest_filled_state_shares": {"O": 0.95, "Si": 0.0, "Hf": 0.05, "La": 0.0, "Ac": 0.0}, "lowest_empty_state_shares": {"O": 0.58, "Si": 0.06, "Hf": 0.03, "La": 0.27, "Ac": 0.07}, "threshold_shift_V": -1.414, "largest_force_left_eV_per_angstrom": 0.085, "dopants": {"Ac": {"effective_coordination_number": 5.83, "oxygen_bond_angstrom": 2.602, "share_of_its_oxygens_on_Si": 0.42, "share_of_its_oxygens_on_Hf": 0.58}, "La": {"effective_coordination_number": 6.15, "oxygen_bond_angstrom": 2.462, "share_of_its_oxygens_on_Si": 0.45, "share_of_its_oxygens_on_Hf": 0.59}}, "Si_O_Si_bridges": 42, "oxygens_on_one_Si": 11, "O_O_bonds": 0}, "structure_from_the_learned_potentials": {"cell_angstrom": [10.5, 10.5, 29.0], "elements": "O Si O Si O O O O O O Si O Si O O O O Si O Si O O O Si O O Si O O O O Si Si Si O O Si O Si O O O O O O O Si Si Si O Si O Si Si O Si O O O O Si O Si Si O O O O O O Si O O Hf O O O O O O O Hf O O Hf O O Hf Hf Hf Hf O O O O O Hf O O O O O Hf O Hf Hf Hf O Hf O Hf Hf O O O Hf O Hf Hf O O O O Hf O O O O O O Hf O O Hf O O Hf O O Hf Hf O O O O O La La O Ac La O La La La O O Ac O O O O O O", "tags": "10001100010110110101101110011001111100011100111000100111100001000000010011211212221112221112221121211221212112211211211221221222211222112112221111111111111111111111", "positions_angstrom": [[1.055, 3.896, 9.505], [8.499, 0.38, 6.338], [6.005, 5.307, 7.93], [9.253, 5.872, 6.873], [5.905, 1.846, 12.35], [6.6, 3.284, 10.133], [2.183, 1.842, 8.119], [8.112, 10.235, 7.781], [0.698, 2.908, 6.199], [6.305, 8.897, 9.094], [9.8, 2.844, 7.046], [8.386, 4.986, 9.944], [1.027, 2.3, 9.156], [5.594, 0.103, 7.312], [2.586, 5.821, 10.677], [1.45, 1.51, 10.522], [1.512, 9.627, 7.788], [6.423, 8.075, 10.472], [10.091, 1.973, 8.382], [9.005, 6.476, 9.718], [4.487, 4.466, 9.719], [7.318, 10.379, 5.326], [6.626, 0.841, 9.781], [5.929, 5.616, 13.244], [7.074, 0.072, 17.731], [7.854, 5.862, 6.041], [1.434, 7.113, 6.024], [2.808, 2.261, 12.555], [2.723, 8.462, 9.756], [1.994, 0.681, 5.758], [9.397, 4.352, 7.412], [2.473, 8.911, 11.274], [2.97, 1.409, 11.232], [4.223, 5.693, 10.756], [0.829, 4.57, 12.092], [6.249, 8.97, 11.784], [5.011, 2.874, 6.123], [5.503, 6.865, 5.823], [4.252, 7.87, 5.831], [5.271, 6.877, 10.398], [9.643, 10.324, 13.1], [3.235, 10.329, 11.576], [9.069, 6.907, 8.137], [4.816, 9.271, 5.115], [0.046, 6.324, 10.258], [6.2, 7.117, 13.804], [7.824, 4.078, 11.162], [2.5, 8.381, 8.179], [2.096, 2.129, 6.514], [8.59, 2.023, 6.316], [0.43, 9.372, 13.309], [5.71, 4.23, 5.542], [5.738, 3.947, 8.807], [1.094, 5.1, 10.594], [8.785, 3.034, 11.816], [5.801, 1.788, 10.794], [0.941, 9.094, 11.746], [1.685, 7.072, 7.643], [0.053, 6.23, 5.905], [9.991, 10.393, 6.032], [1.025, 9.971, 6.257], [7.05, 5.06, 12.191], [6.66, 10.376, 8.494], [6.28, 5.552, 6.329], [3.852, 8.416, 7.298], [5.303, 1.534, 5.241], [3.381, 3.003, 6.089], [5.571, 2.79, 7.668], [1.128, 8.597, 5.429], [4.242, 1.81, 10.286], [5.718, 0.02, 5.689], [2.946, 6.941, 5.338], [3.398, 3.041, 19.079], [3.082, 7.724, 17.119], [6.363, 9.125, 22.065], [1.989, 5.912, 17.685], [1.131, 5.202, 20.193], [6.36, 3.878, 22.066], [8.095, 5.2, 20.213], [8.113, 3.552, 23.877], [8.113, 8.804, 23.878], [4.611, 4.993, 22.36], [1.557, 10.183, 14.18], [6.35, 4.888, 17.929], [5.464, 0.276, 16.489], [9.862, 9.126, 22.062], [1.119, 1.11, 23.825], [8.111, 10.241, 22.352], [5.134, 3.2, 17.905], [3.025, 1.148, 19.588], [1.572, 0.982, 15.994], [9.865, 1.152, 21.871], [4.613, 1.11, 23.824], [2.859, 3.879, 22.067], [6.853, 2.528, 19.054], [5.981, 2.264, 16.234], [4.613, 10.24, 22.353], [3.299, 7.111, 15.189], [1.11, 3.55, 23.885], [8.116, 8.018, 16.388], [1.307, 0.085, 20.219], [6.362, 6.402, 21.875], [2.861, 7.656, 23.457], [6.18, 10.173, 14.662], [2.861, 2.403, 23.452], [6.353, 0.768, 19.718], [9.862, 2.406, 23.453], [4.709, 8.834, 16.579], [0.902, 9.404, 18.708], [1.107, 8.803, 23.879], [1.112, 4.991, 22.359], [9.859, 5.875, 19.584], [4.75, 1.128, 18.231], [2.864, 1.156, 21.865], [7.929, 10.092, 20.113], [2.881, 6.117, 19.654], [4.608, 3.55, 23.881], [6.304, 5.963, 19.651], [8.221, 9.026, 18.304], [9.865, 3.875, 22.066], [8.105, 1.113, 23.822], [2.039, 2.695, 15.066], [1.118, 6.363, 23.829], [1.111, 10.242, 22.352], [4.572, 5.166, 20.286], [2.866, 6.406, 21.872], [2.86, 9.131, 22.07], [9.861, 6.402, 21.875], [8.114, 6.362, 23.83], [3.858, 3.978, 16.491], [1.874, 4.099, 16.697], [6.36, 1.153, 21.866], [4.613, 8.8, 23.878], [6.363, 7.654, 23.457], [9.911, 7.776, 18.829], [9.718, 5.004, 17.836], [9.862, 7.658, 23.454], [6.91, 7.599, 18.806], [4.419, 6.657, 18.255], [6.36, 2.405, 23.45], [8.114, 4.992, 22.357], [4.612, 6.36, 23.834], [10.133, 1.469, 15.437], [2.367, 8.011, 19.216], [4.552, 10.482, 20.294], [0.946, 2.522, 17.462], [6.06, 6.613, 16.363], [1.949, 6.172, 13.493], [4.491, 5.365, 12.369], [0.189, 2.307, 13.142], [4.484, 2.73, 14.336], [5.794, 4.744, 14.57], [7.73, 9.053, 13.535], [4.107, 9.206, 14.023], [10.219, 6.904, 16.309], [2.24, 0.249, 17.856], [7.995, 7.473, 10.521], [9.04, 2.192, 17.475], [3.145, 7.904, 12.331], [1.276, 8.588, 16.773], [0.864, 5.124, 15.249], [9.789, 10.362, 17.939], [3.696, 0.668, 15.444], [0.089, 7.899, 13.95]]}, "structure_after_r2SCAN": {"cell_angstrom": [10.5, 10.5, 29.0], "elements": "O Si O Si O O O O O O Si O Si O O O O Si O Si O O O Si O O Si O O O O Si Si Si O O Si O Si O O O O O O O Si Si Si O Si O Si Si O Si O O O O Si O Si Si O O O O O O Si O O Hf O O O O O O O Hf O O Hf O O Hf Hf Hf Hf O O O O O Hf O O O O O Hf O Hf Hf Hf O Hf O Hf Hf O O O Hf O Hf Hf O O O O Hf O O O O O O Hf O O Hf O O Hf O O Hf Hf O O O O O La La O Ac La O La La La O O Ac O O O O O O", "tags": "10001100010110110101101110011001111100011100111000100111100001000000010011211212221112221112221121211221212112211211211221221222211222112112221111111111111111111111", "positions_angstrom": [[1.072, 3.89, 9.437], [8.499, 0.38, 6.338], [6.005, 5.307, 7.93], [9.253, 5.872, 6.873], [5.904, 1.853, 12.307], [6.591, 3.275, 10.101], [2.183, 1.842, 8.119], [8.112, 10.235, 7.781], [0.698, 2.908, 6.199], [6.306, 8.911, 9.129], [9.8, 2.844, 7.046], [8.38, 4.959, 9.877], [1.027, 2.288, 9.156], [5.594, 0.103, 7.312], [2.585, 5.795, 10.63], [1.45, 1.466, 10.494], [1.512, 9.627, 7.788], [6.422, 8.05, 10.495], [10.091, 1.973, 8.382], [9.003, 6.453, 9.711], [4.468, 4.447, 9.681], [7.318, 10.379, 5.326], [6.659, 0.859, 9.756], [5.948, 5.472, 13.182], [7.142, -0.216, 17.607], [7.854, 5.862, 6.041], [1.434, 7.113, 6.024], [2.831, 2.251, 12.489], [2.797, 8.439, 9.724], [1.994, 0.681, 5.758], [9.397, 4.352, 7.412], [2.52, 8.855, 11.246], [2.981, 1.367, 11.194], [4.219, 5.673, 10.726], [0.83, 4.504, 12.022], [6.25, 8.882, 11.843], [5.011, 2.874, 6.123], [5.503, 6.865, 5.823], [4.252, 7.87, 5.831], [5.282, 6.844, 10.365], [9.676, 10.163, 13.02], [3.248, 10.287, 11.543], [9.069, 6.907, 8.137], [4.816, 9.271, 5.115], [0.043, 6.293, 10.226], [6.178, 6.967, 13.76], [7.854, 4.029, 11.097], [2.5, 8.381, 8.179], [2.096, 2.129, 6.514], [8.59, 2.023, 6.316], [0.465, 9.21, 13.209], [5.71, 4.23, 5.542], [5.738, 3.947, 8.807], [1.095, 5.073, 10.55], [8.811, 2.965, 11.71], [5.796, 1.777, 10.759], [0.971, 8.966, 11.642], [1.685, 7.072, 7.643], [0.053, 6.23, 5.905], [9.991, 10.393, 6.032], [1.025, 9.971, 6.257], [7.104, 5.028, 12.122], [6.66, 10.376, 8.494], [6.28, 5.552, 6.329], [3.852, 8.416, 7.298], [5.303, 1.534, 5.241], [3.381, 3.003, 6.089], [5.571, 2.79, 7.668], [1.128, 8.597, 5.429], [4.247, 1.759, 10.227], [5.718, 0.02, 5.689], [2.946, 6.941, 5.338], [3.428, 2.717, 18.978], [3.177, 7.479, 17.002], [6.42, 8.759, 21.897], [2.079, 5.628, 17.522], [1.183, 4.87, 20.028], [6.418, 3.512, 21.898], [8.156, 4.879, 20.05], [8.171, 3.186, 23.709], [8.17, 8.437, 23.71], [4.668, 4.626, 22.192], [1.601, 9.978, 14.08], [6.421, 4.59, 17.809], [5.532, 0.047, 16.385], [9.919, 8.76, 21.893], [1.177, 0.744, 23.657], [8.169, 9.875, 22.184], [5.182, 2.927, 17.854], [3.079, 0.812, 19.453], [1.646, 0.689, 15.894], [9.922, 0.785, 21.702], [4.671, 0.744, 23.656], [2.916, 3.513, 21.899], [6.876, 2.218, 18.993], [6.043, 2.026, 16.165], [4.67, 9.874, 22.184], [3.408, 6.827, 15.09], [1.167, 3.184, 23.717], [8.202, 7.75, 16.18], [1.358, -0.256, 20.066], [6.419, 6.036, 21.707], [2.919, 7.29, 23.288], [6.364, 9.982, 14.603], [2.918, 2.037, 23.284], [6.403, 0.427, 19.58], [9.92, 2.039, 23.285], [4.814, 8.575, 16.437], [0.962, 9.07, 18.56], [1.165, 8.437, 23.711], [1.169, 4.624, 22.191], [9.917, 5.571, 19.451], [4.805, 0.843, 18.124], [2.922, 0.79, 21.696], [7.988, 9.731, 19.96], [2.938, 5.787, 19.499], [4.665, 3.184, 23.712], [6.368, 5.672, 19.514], [8.296, 8.741, 18.143], [9.922, 3.509, 21.898], [8.162, 0.747, 23.654], [2.114, 2.418, 15.0], [1.175, 5.996, 23.66], [1.168, 9.876, 22.183], [4.644, 4.811, 20.099], [2.924, 6.04, 21.704], [2.918, 8.764, 21.902], [9.919, 6.036, 21.707], [8.171, 5.996, 23.662], [3.908, 3.719, 16.43], [1.913, 3.792, 16.596], [6.417, 0.786, 21.698], [4.67, 8.433, 23.71], [6.42, 7.288, 23.289], [9.969, 7.452, 18.672], [9.829, 4.687, 17.693], [9.92, 7.292, 23.286], [7.02, 7.268, 18.609], [4.502, 6.419, 18.156], [6.417, 2.038, 23.282], [8.171, 4.626, 22.189], [4.669, 5.993, 23.666], [10.207, 1.248, 15.35], [2.404, 7.679, 19.092], [4.608, 10.113, 20.128], [1.06, 2.183, 17.394], [6.133, 6.348, 16.28], [2.016, 6.025, 13.43], [4.512, 5.27, 12.312], [0.212, 2.198, 13.14], [4.524, 2.55, 14.309], [5.893, 4.544, 14.472], [7.913, 8.769, 13.603], [4.348, 8.958, 13.892], [10.294, 6.587, 16.199], [2.349, -0.135, 17.713], [7.997, 7.446, 10.518], [9.094, 1.923, 17.408], [3.196, 7.802, 12.242], [1.34, 8.265, 16.622], [0.916, 4.812, 15.093], [9.867, 10.04, 17.771], [3.794, 0.407, 15.302], [0.086, 7.728, 13.817]]}, "run_times": ["melt and quench of 2 cells with the learned potential PET-MAD, 64 runs (164 atoms): 1,995 to 6,386 s each on 4 vCPUs (AMD EPYC, Intel Xeon).", "r²SCAN relaxation, 128 runs (164 atoms): 280 to 3,078 s each on 16 vCPUs (AMD EPYC, Intel Xeon).", "HSE06 single point, 4 runs (164 atoms): 790 to 1,304 s each on 16 vCPUs (AMD EPYC, Intel Xeon)."]}